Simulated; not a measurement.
{"formula": "Ag2Be2F7", "space_group": "C2/m", "property": "altermagnetism and spin splitting", "method": {"name": "r²SCAN", "program": "dft", "known_error": "Its classing of a given order agreed with a second analysis for all 137 antiferromagnets in our tests, so it is as sure as the calculated order and structure."}, "notes": ["The remaining notes are on the crystal's structure and ground state.", "r²SCAN can choose the wrong magnetic order, or give one to a crystal that really has none."], "caution": "The crystal's structure or ground state is in some doubt; see the notes after the results.", "values": {"is_altermagnet": false, "largest_spin_moment_within_a_sphere_μB": 0.33}, "structure": {"cell": {"a": 7.134, "b": 9.136, "c": 4.452, "beta": 104.9}, "sites": [["Ag", "4g", 0, 0.3008, 0], ["Be", "4i", 0.2007, 0, 0.4195], ["F", "2c", 0, 0, 0.5], ["F", "4i", 0.3636, 0, 0.731], ["F", "8j", 0.2206, 0.1399, 0.238]], "relaxed_in": "r²SCAN", "starting_structure": "a calculated one from the Alexandria database"}, "ground_state": {"method": "r²SCAN", "program": "dft", "energy_above_hull_meV_per_atom": 13, "magnetic_order": "antiferromagnetic"}, "notes_on_the_results": {"notes": ["In the calculated order, spins are parallel out to 3.69 Å, and opposed in all of the Ag–Ag pairs at 4.45 Å and in all at 5.02 Å. The real crystal's pattern can be another.", "It isn't an altermagnet, since a translation takes one spin's atoms to the other's, which makes the two spins' bands the same at every k-point. None of the orders that were searched is one.", "The remaining notes are on the crystal's structure and ground state.", "Without a U, the gap in r²SCAN of a compound with moments on an open d shell can be several times too narrow."]}}